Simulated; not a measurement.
{"formula": "Ba(O2)3", "space_group": "C2/c", "property": "band gap and magnetic moments under pressure", "method": {"name": "r²SCAN, from cells of slightly less and more volume with the shape and atoms relaxed, at 0 K", "program": "dft", "known_error": "In our tests of r²SCAN on nine mostly stiff crystals without moments, the gap's dE/d ln V was on average 1.0 eV from the measured one and its dE/dP 7 meV per GPa, though a soft crystal's error per GPa can be many times that, and those tests say nothing of a magnet's slopes."}, "notes": ["The remaining notes are on the crystal's structure and ground state.", "Where the moments lie on non-metals, the gap in r²SCAN can be far narrower than a hybrid functional's.", "r²SCAN can choose the wrong magnetic order, or give one to a crystal that really has none."], "caution": "The crystal's structure or ground state is in some doubt; see the notes after the results.", "values": {"gap_slope_with_pressure_meV_per_GPa": -80.8, "gap_slope_with_log_volume_eV": 1.92, "least_direct_gap_slope_with_log_volume_eV": 1.04, "log_moment_slope_with_log_volume": 0.04, "hydrostatic_bulk_modulus_GPa": 23.8}, "structure": {"cell": {"a": 9.587, "b": 5.94, "c": 8.001, "beta": 91.49}, "sites": [["Ba", "4e", 0, 0.2202, 0.25], ["O", "8f", 0.0429, 0.4344, 0.9582], ["O", "8f", 0.1601, 0.0601, 0.533], ["O", "8f", 0.2083, 0.1531, 0.6643]], "relaxed_in": "r²SCAN", "starting_structure": "a calculated one from the Materials Project"}, "ground_state": {"method": "r²SCAN", "program": "dft", "energy_above_hull_meV_per_atom": 76, "band_gap_eV": 0.48, "magnetic_order": "ferromagnetic"}, "notes_on_the_results": {"notes": ["With 2% less and more volume (steps of 0.02 in ln V), and the shape and atoms relaxed, in the same magnetic order, the pressure changes by +0.51 and −0.45 GPa, which is a bulk modulus of 23.8 GPa. Each 1% of volume changes a by 0.29%, b by 0.64% and c by 0.07%, and the angles too.", "The r²SCAN gap changes by −38 meV when squeezed and by +39 meV when stretched, so dE/d ln V is 1.92 eV and dE/dP is −80.8 meV per GPa.", "The least direct gap changes by −21 meV when squeezed and by +21 meV when stretched, so its dE/d ln V is 1.04 eV and its dE/dP is −43.8 meV per GPa.", "The integral of the spin density's size, which is 0.60 μB per atom, changes by −0.08% when squeezed and by +0.07% when stretched, so d ln m/d ln V is 0.04. The net moment doesn't change.", "The remaining notes are on the crystal's structure and ground state.", "Another structure of this formula, one from the Materials Project in space group Pbca, lies 5 meV per atom below the crystal."]}, "run_times": {"this_property": ["r²SCAN relaxation in a fixed cell, 9 runs (14 atoms, 180 k-points, spin-polarised): from 40 s (3 steps) to 98 s (5 steps) on 16 vCPUs (AMD EPYC), summing to 10 min.", "r²SCAN single point with band energies, 3 runs (14 atoms, 180 k-points, spin-polarised): from 12 s (bands at 50 k-points) to 13 s (bands at 58 k-points) on 16 vCPUs (AMD EPYC), summing to 37 s.", "Together these used 2.9 vCPU-hours."]}}